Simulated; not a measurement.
{"formula": "NbMnP", "space_group": "P-62m", "property": "electric field gradients and quadrupole couplings", "method": {"name": "r²SCAN", "program": "dft", "known_error": "In our tests on 74 crystals, none a known magnet or with a U, 83 quadrupole couplings lay typically 10% from the measured ones, but small ones can be far off, and in four salts with nearly degenerate d orbitals Fe's Mössbauer splittings were mostly 1.6 to 3 times too large."}, "notes": ["The gradients are for atoms at rest. Vzz is the tensor's principal value of largest size. A coupling is the size of eQVzz/h, for the isotope's tabulated quadrupole moment Q (Stone, IAEA, INDC(NDS)-0833, 2021). A site's number counts its element's sites in the structure's order.", "The remaining notes are on the crystal's structure and ground state.", "r²SCAN can give a metal moments that are too large, or that the real one lacks, and can choose the wrong order."], "caution": "Some of these results are doubtful; see the notes after them.", "structure": {"cell": {"a": 6.362, "c": 3.493}, "sites": [["Nb", "3f", 0.409, 0, 0], ["Mn", "3g", 0.75, 0, 0.5], ["P", "1a", 0, 0, 0], ["P", "2d", "1/3", "2/3", 0.5]], "relaxed_in": "r²SCAN", "starting_structure": "a calculated one from the Open Quantum Materials Database"}, "values": {"sites": {"Nb": {"Vzz_1e21_V_per_m2": -4.07, "asymmetry": 0.91, "Vzz_axis": "at right angles to c (towards a neighbouring P)", "isotope": "93Nb", "quadrupole_coupling_size_MHz": 31.5, "highest_NQR_line_MHz": 4.88}, "Mn": {"Vzz_1e21_V_per_m2": -0.82, "asymmetry": 0.52, "isotope": "55Mn", "quadrupole_coupling_size_MHz": 6.51, "highest_NQR_line_MHz": 1.86}, "P1": {"Vzz_1e21_V_per_m2": -0.89, "asymmetry": 0.68}, "P2": {"Vzz_1e21_V_per_m2": -1.37, "asymmetry": 0.22}}}, "ground_state": {"method": "r²SCAN", "program": "dft", "energy_above_hull_meV_per_atom": 24, "magnetic_order": "ferrimagnetic"}, "notes_on_the_results": {"notes": ["By Löwdin's projections, Nb's d orbitals hold 4.56 electrons, and dxy + dx²−y² − (dxz + dyz)/2 − dz² is −0.11, with z along the axis of Vzz. These counts move charge from anions to cations, so they compare only between sites with like neighbours, and to about 0.03 electron. A positive imbalance makes Vzz more positive, but uneven p orbitals, which aren't counted, often outweigh it.", "At Mn, P1 and P2, a coarser mesh of k-points may change the gradient by up to a quarter, or by 0.04 × 10²¹ V/m² where it is small.", "The gradients are those of the magnetic state, whose order, uneven filling of the orbitals or slight distortion can give a site a gradient or an asymmetry that the structure's symmetry forbids. Where it makes a site's atoms differ, the largest is given. Vzz runs from −4.07 to −3.85 at Nb. An NQR line leaves out the hyperfine field of that order, which would split it.", "Where the asymmetry is near 1, Vzz's sign and axis say little.", "The remaining notes are on the crystal's structure and ground state.", "The crystal lies 24 meV per atom above another structure of this formula, one from the Materials Project in space group Pnma.", "A non-collinear magnetic order, of which none was calculated, is likely to be lower.", "In its magnetic order, a distortion strains the crystal by up to 0.2% and shifts atoms by up to 0.03 Å, which is averaged out in the structure that is given."]}, "run_times": {"this_property": ["r²SCAN single point with electric field gradients, 2 runs (9 atoms, spin-polarised): 3.6 min (1,440 k-points) and 4.0 min (3,240 k-points) on 16 vCPUs (Intel Xeon).", "r²SCAN single point (9 atoms, 896 k-points, spin-polarised): 2.1 min on 16 vCPUs (Intel Xeon).", "Together these used 2.6 vCPU-hours."]}}